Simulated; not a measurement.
{"formula": "C2H8Li2N10O3", "space_group": "P-1", "property": "relaxed structure and formation energy", "method": {"name": "r²SCAN+rVV10", "program": "dft", "known_error": "On molecular and organic crystals with hydrogen in our tests, none with a Hubbard U, it put 14 formation energies 0.1 eV per atom below their measured enthalpies, and made volumes 5% too small, on average. Its competing phases and elements may have used any of our builds. Put on one zero, their energies agreed within 0.13 meV per atom in nine of ten, but about one magnetic run in fifty ended in another state."}, "notes": ["The hull is built from a list of measured and predicted phases of these elements, in the same method. Most of those were relaxed by a learned potential and then loosely by DFT, which in a few left the potential's cell as it was.", "The formation energy leaves out zero-point energy, which matters with so much hydrogen, and in our tests those of compounds rich in N–H bonds lay 0.06 to 0.19 eV per atom below their measured enthalpies.", "An organic compound can lie far above the hull and still keep, since its bonds change only over high barriers.", "The groups are judged by their atoms' distances, and leave out bonds to metals.", "A label such as Li1 counts that element's sites, in the structure's order.", "The formation energy is relative to bcc Li, graphite, O₂ molecules, N₂ molecules and H₂ molecules.", "Our list of phases has no other structure of this formula, so none was compared.", "The gap in r²SCAN+rVV10 is typically 20 to 30% too narrow, by our tests."], "structure": {"cell": {"a": 6.665, "b": 7.668, "c": 9.929, "alpha": 83.77, "beta": 75.39, "gamma": 66.39}, "sites": [["Li", "2i", 0.0121, 0.361, 0.4263], ["Li", "2i", 0.071, 0.8625, 0.1663], ["C", "2i", 0.2975, 0.1493, 0.1122], ["C", "2i", 0.3192, 0.9457, 0.439], ["O", "2i", 0.1404, 0.5644, 0.7209], ["O", "2i", 0.2213, 0.488, 0.4188], ["O", "2i", 0.321, 0.6122, 0.1452], ["N", "2i", 0.1206, 0.1645, 0.9586], ["N", "2i", 0.1362, 0.0469, 0.6412], ["N", "2i", 0.1587, 0.0993, 0.5068], ["N", "2i", 0.1786, 0.067, 0.0734], ["N", "2i", 0.1996, 0.297, 0.9312], ["N", "2i", 0.2754, 0.8709, 0.6521], ["N", "2i", 0.3155, 0.2923, 0.0258], ["N", "2i", 0.3805, 0.1052, 0.229], ["N", "2i", 0.3922, 0.9326, 0.2958], ["N", "2i", 0.3958, 0.8021, 0.5252], ["H", "2i", 0.1513, 0.4771, 0.8014], ["H", "2i", 0.1977, 0.6582, 0.7341], ["H", "2i", 0.2752, 0.5398, 0.3295], ["H", "2i", 0.3113, 0.5099, 0.0987], ["H", "2i", 0.3568, 0.4, 0.4507], ["H", "2i", 0.4463, 0.6407, 0.0861], ["H", "2i", 0.5074, 0.1458, 0.2328], ["H", "2i", 0.4563, 0.1765, 0.7358]], "relaxed_in": "r²SCAN+rVV10", "before_relaxation": {"source": "a measured one from the Crystallography Open Database", "space_group": "P-1", "cell": {"a": 6.752, "b": 7.788, "c": 10.009, "alpha": 83.83, "beta": 75.92, "gamma": 66.54}, "sites": [["Li", "2i", 0.0146, 0.3581, 0.4244], ["Li", "2i", 0.0688, 0.8678, 0.1674], ["C", "2i", 0.2921, 0.1524, 0.1125], ["C", "2i", 0.3137, 0.9511, 0.4399], ["O", "2i", 0.1418, 0.5655, 0.7206], ["O", "2i", 0.2182, 0.4874, 0.4226], ["O", "2i", 0.3145, 0.618, 0.1458], ["N", "2i", 0.1264, 0.1606, 0.9555], ["N", "2i", 0.137, 0.0459, 0.6413], ["N", "2i", 0.156, 0.1009, 0.5075], ["N", "2i", 0.1775, 0.0683, 0.0734], ["N", "2i", 0.2063, 0.2909, 0.9278], ["N", "2i", 0.277, 0.8723, 0.6508], ["N", "2i", 0.315, 0.2904, 0.0257], ["N", "2i", 0.3664, 0.1145, 0.233], ["N", "2i", 0.382, 0.9403, 0.2969], ["N", "2i", 0.3938, 0.8072, 0.5233], ["H", "2i", 0.152, 0.486, 0.7905], ["H", "2i", 0.189, 0.652, 0.732], ["H", "2i", 0.262, 0.536, 0.347], ["H", "2i", 0.301, 0.531, 0.1053], ["H", "2i", 0.334, 0.414, 0.4466], ["H", "2i", 0.416, 0.644, 0.0956], ["H", "2i", 0.479, 0.144, 0.2313], ["H", "2i", 0.49, 0.141, 0.7296]]}}, "values": {"formation_energy_eV_per_atom": -0.456, "energy_above_hull_meV_per_atom": 210, "cohesive_energy_eV_per_atom": 4.21, "band_gap_eV": 4.13, "gap_is_direct": false, "least_direct_gap_eV": 4.17, "density_g_per_cm3": 1.73, "volume_Å3_per_atom": 9.0, "magnetic_order": "none", "covalent_groups_of_non_metals_per_formula_unit": {"C2H2N10": 1, "H2O": 3}, "dimensions_of_bonding": 2, "is_polar": false, "nearest_neighbours_Å": {"O–H": 0.97, "N–H": 1.02, "N–N": 1.3, "C–N": 1.33, "Li–O": 1.9}, "neighbours": {"Li1": "3 O (1 at 1.90, 1 at 1.97 and 1 at 1.98 Å) and 1 N at 2.02 Å [LiO₃N, with angles of 96 to 130°]", "Li2": "1 O at 1.96 Å and 3 N (1 at 2.02, 1 at 2.06 and 1 at 2.07 Å) [LiON₃ tetrahedron, angles 102 to 120°; 1 more N at 2.77 Å]", "C1 and C2": "3 N at 1.33 to 1.38 Å", "O1 and O3": "2 H at 0.97 to 0.98 Å (106 to 108° apart) and 1 Li at 1.90 to 1.96 Å", "O2": "2 H at 0.97 and 0.99 Å (106° apart) and 2 Li at 1.97 and 1.98 Å (Li–O–Li 84°)", "N1 and N2": "2 N at 1.30 to 1.35 Å (110° apart) and 1 Li at 2.06 to 2.07 Å", "N3 and N4": "1 C at 1.34 Å, 1 N at 1.34 to 1.35 Å (C–N–N 104°) and 1 Li at 2.02 Å", "N5 and N6": "2 N at 1.30 to 1.35 Å (110° apart)", "N7 and N10": "1 C at 1.33 to 1.34 Å and 1 N at 1.34 to 1.35 Å (C–N–N 104°)", "N8 and N9": "1 H at 1.02 Å, 1 C at 1.36 to 1.38 Å and 1 N at 1.40 Å (C–N–N 114 to 118°)", "H1, H2, H4, H5 and H6": "1 O at 0.97 to 0.99 Å, facing 1 N at 1.77 to 1.94 Å (O–H···N 146 to 177°)", "H3": "1 O at 0.97 Å, facing 1 O at 1.84 Å (O–H···O 163°)", "H7 and H8": "1 N at 1.02 Å, facing 1 N at 2.02 to 2.23 Å (N–H···N 140 to 144°)"}, "shortest_distances_of_other_pairs_Å": {"Li–Li": 2.64}, "lowest_mixture_of_other_formulas": [{"formula": "NH3", "space_group": "P2_13", "share_of_atoms": 0.32, "formation_energy_eV_per_atom": -0.365, "structure_is_from": "the Materials Project"}, {"formula": "N2", "space_group": "P4_2/mnm", "share_of_atoms": 0.24, "formation_energy_eV_per_atom": -0.047, "structure_is_from": "the Materials Project"}, {"formula": "Li2CO3", "space_group": "C2/c", "share_of_atoms": 0.24, "formation_energy_eV_per_atom": -2.05, "structure_is_from": "the Materials Project"}, {"formula": "C3H6N6", "space_group": "P2_1/c", "share_of_atoms": 0.2, "formation_energy_eV_per_atom": -0.23}], "energy_above_that_mixture_meV_per_atom": 210}, "measured": ["Measured at 100 K: a = 6.752 Å, b = 7.788 Å, c = 10.009 Å, α = 83.83°, β = 75.92° and γ = 66.54° (New Journal of Chemistry, 2009; COD 7051663). The relaxed volume is 3.9% smaller. In the measured cell, the relaxed fractional coordinates put every atom but H within 0.10 Å of its measured place, and every H within 0.29 Å. A measured place of H is often rough, above all where it was found with X-rays, which hardly see H and put it too near the atom that it is bonded to.", "Measured: volume 9.37 Å³/atom (100 K, diffraction)."], "notes_on_the_results": {"notes": ["DFT reaches this structure both by itself and after a learned potential has taken the relaxation's first steps. No distortion of lower symmetry was looked for, except any that an order of spins or orbitals brings, so the crystal may be unstable against one.", "Through its 3 O and 1 N, Li1 shares an edge with 1 Li, and a corner with 1 C. Through its 1 O and 3 N, Li2 shares a corner with 1 C. Through its 3 N, each C shares a corner with 1 Li.", "The strongest bonds, judged by their lengths, form layers, and the shortest contact between those is N–H at 1.80 Å. Between atoms other than H it is O–N at 2.77 Å.", "The relaxed crystal is itself among the listed phases, and the Materials Project or the COD lists a sample in its space group.", "No moments survive from a start with parallel spins.", "The band gap is indirect, from a point near k = (0.1, 0.41, −0.21) to the zone-boundary point k = (0.5, 0, 0.5). The least direct gap lies at the zone-boundary point k = (0.5, 0, 0). Here k is in the reciprocal axes of the conventional cell."]}, "run_times": {"relaxation_and_ground_state": ["The learned potential PET-MAD, first guess at the structure, which DFT may not use (50 atoms): 34 s on 4 vCPUs (AMD EPYC).", "r²SCAN+rVV10 single point, 2 runs (50 atoms, 24 k-points, spin-polarised): 11 to 19 s each on 16 vCPUs (AMD EPYC).", "r²SCAN+rVV10 relaxation, 3 runs (50 atoms): from 21 s (18 k-points, 12 steps) to 28 s (24 k-points, 13 steps) on 16 vCPUs (AMD EPYC), summing to 71 s.", "r²SCAN+rVV10 single point with band energies, 3 runs (50 atoms, 24 k-points): from 10 s (bands at 30 k-points) to 34 s (bands at 114 k-points) on 16 vCPUs (AMD EPYC), summing to 65 s.", "Together these used 47 vCPU-minutes."]}}